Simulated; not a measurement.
{"film": "amorphous Ga₂O₃", "defect": "one added H", "method": "Plane-wave PAW DFT in VASP 6.6.1, with the potentials In_d, Ga_d_GW, Zn, O and H, at 450 eV, in a periodic amorphous cell of about 72 metal atoms, made self-consistent at the one k-point (¼, ¼, ¼). Each run begins with a rough one in PBEsol, which in a charged cell gives a BRMIX warning, as it starts from neutral atoms. Every run is a single point at a structure that r²SCAN relaxed in our DFT code, in a cell that a learned potential had quenched. A defect's structure is a minimum from a search about one site. It needn't be the lowest there, nor its charge the stable one. The cell has one defect for about 100 O, and a uniform background cancels any charge. Its O are matched to the perfect film's by the least movement, which also names any vacant site, and a distance from the defect is from the nearest of that site and its H. r²SCAN and LAK are meta-GGAs, and HSE06 is a screened hybrid. A quadrupole coupling, as NMR sees it, is C_Q = eQV_zz/h, where V_zz is the largest principal value in size of the electric field gradient at the nucleus, with the atoms at rest and no spin. η is that tensor's asymmetry, from 0 to 1, and near 1 the sign of C_Q means little. Q is 2.85783 for ²H, −25.58 for ¹⁷O, 772 for ¹¹⁵In, 107 for ⁷¹Ga and 122 for ⁶⁷Zn, in mb (Pyykkö, Mol. Phys. 116, 1328, 2018), the last good to 8%. The cores are frozen, so their polarisation is left out. The atoms described are any H, any hydroxyl's O, the nearest metal to any H on metal and, where electrons are trapped, the nearby metal or pair of metals whose spheres gain most s electrons in r²SCAN. Beside an H, those must also match the metals that hold the electrons in our DFT code. If that leaves no O or no metal, the most changed one is added, which is that within 4 Å whose 1s level the defect moves most, up or down. In, Ga and Zn count as bonded to O within 2.65, 2.35 and 2.5 Å, and to H within 2.45, 2.2 and 2.25, and H to O within 1.3.", "film's_making": "The film is modelled by 8 cubic, periodic and stoichiometric cells of 180 atoms, with no surface and no hydrogen of their own. A learned potential cooled each from a melt, at 10 K/ps from 1,900 to 700 K, at no pressure. r²SCAN relaxed the cells to zero pressure, though a cube keeps a shear stress of about 1 GPa, and aged them: it put a vacancy (neutral, and +2) or a proton at each O, or a hydride beside each metal atom, relaxed, undid that and relaxed again, and kept any form that was over 0.04 eV lower with no O–O or metal–metal bond. A wider search can still find lower ones. A sputtered or ALD film isn't made so, and its structure may differ.", "known_errors": "Against PySCF's r²SCAN with all electrons in 11 small molecules, the gradients at In, Ga and Zn were on average 10 to 12% too small with the usual potentials, and 2 to 4% with semicore ones, which free the next s and p shells. With either they were about 4% too small at O, and 3% too large at H. In four cells of amorphous InGaZnO₄, semicore potentials raised In's by 10%, Ga's by 9% and Zn's by 4%. No value here is corrected for that. In five defects' cells with the usual potentials, a cutoff of 600 eV or four k-points moved an element's in r²SCAN by under 1% on average. No larger cell was tried, and no second code has repeated a film.", "lab_check": "Against seven measured couplings of Zn, Ga and O in crystalline oxides and hydroxides, r²SCAN's median miss was 20%, which misses our bar of 15%, LAK's 20% and HSE06's 18%. r²SCAN's were 20 to 26% too small at three Ga, 43% at the one Zn, and up to 17% too large at three O. With semicore potentials, which we tried afterwards, its median miss was 18%. We found none at In or H, or in a film.", "series": "Quadrupole couplings: added H atoms in amorphous Ga₂O₃", "cell": {"name": "cell 8, site 156", "atoms_with_no_defect": "Ga72 O108", "side_Å": 12.96, "film's_density_g/cm³": 5.26}, "charge": "+1", "hydrogen_is": "a hydroxyl", "atoms_within_4_Å_of_the_defect_or_described_below,_by_their_numbers_in_this_cell,_xyz_in_Å": "H 180: 0.00 0.00 0.00; O 164: -0.04 0.86 0.45; O 159: -0.44 -2.07 -0.09; Ga 2: 1.62 1.76 0.29; Ga 68: -1.26 0.86 1.94; Ga 39: 0.31 -2.10 1.66; O 150: -0.94 -0.87 2.45; Ga 14: -2.16 -1.91 -0.66; O 72: 2.92 0.65 -0.12; O 116: 0.14 0.26 -2.99; O 90: 1.26 2.49 -1.46; O 113: 2.04 -1.47 1.96; O 110: -2.61 1.71 0.94; O 91: -2.67 -0.66 -1.87; O 156: -3.06 -1.18 0.87; Ga 21: -1.66 0.65 -3.02; Ga 63: -2.22 2.77 -0.51; O 139: -1.69 2.32 -2.22; Ga 29: 1.71 1.54 -2.93; O 132: 2.32 1.20 2.68; Ga 53: 3.44 -0.31 -1.51; O 136: -0.55 1.88 3.28; Ga 66: 2.93 -2.54 0.74; O 154: 1.43 -3.61 0.70; O 165: -0.78 3.86 -0.18; O 117: 3.17 -2.13 -1.08; O 167: 1.85 3.32 1.24; Ga 45: 0.18 -3.94 -0.64", "about_this_form": ["A wider search in r²SCAN has since found a lower form at this site and charge.", "The film doesn't go back once this defect is undone, so its changes include a lasting rearrangement."], "nuclei": [{"nucleus": "²H of atom 180", "is": "a hydroxyl's H", "neighbours_(and_how_many_O_each_metal_has)": "nearest O at 0.973 and 2.11 Å; its O has Ga at 1.89 Å (4 O), Ga at 1.92 Å (4 O)", "C_Q_MHz": {"r²SCAN": 0.271, "LAK": 0.271, "HSE06": 0.272}, "η": {"r²SCAN": 0.08, "LAK": 0.08, "HSE06": 0.08}}, {"nucleus": "¹⁷O of atom 164", "is": "a hydroxyl's O", "neighbours_(and_how_many_O_each_metal_has)": "Ga at 1.89 Å (4 O), Ga at 1.92 Å (4 O); H at 0.973 Å", "from_the_defect_Å": 0.97, "in_the_perfect_film": "Ga at 1.85 Å (4 O), Ga at 1.88 Å (4 O), Ga at 1.92 Å (5 O)", "moved_from_there_Å": 0.35, "in_the_perfect_film_in_r²SCAN": {"C_Q_MHz": 4.6, "η": 0.3}, "C_Q_MHz": {"r²SCAN": 7.28, "LAK": 7.1, "HSE06": 7.42}, "η": {"r²SCAN": 0.86, "LAK": 0.97, "HSE06": 0.83}}, {"nucleus": "⁷¹Ga of atom 2", "is": "the most changed metal within 4 Å", "neighbours": "O at 1.77, 1.84, 1.89 and 1.93 Å; nearest metal Ga at 3.11 Å", "from_the_defect_Å": 2.41, "in_the_perfect_film": "O at 1.79, 1.85, 1.85 and 1.91 Å; nearest metal Ga at 3.14 Å", "moved_from_there_Å": 0.13, "in_the_perfect_film_in_r²SCAN": {"C_Q_MHz": 20.1, "η": 0.62}, "C_Q_MHz": {"r²SCAN": -23.9, "LAK": -24.2, "HSE06": -25.0}, "η": {"r²SCAN": 0.77, "LAK": 0.77, "HSE06": 0.76}}], "other_atoms_within_4_Å": {"columns": "the atom (and its neighbours), its distance from the defect in Å, C_Q in MHz in the perfect film in r²SCAN, the same here in r²SCAN, LAK and HSE06, and η here in r²SCAN", "rows": ["O 159 (Ga3) 2.11 5.45 -4.07 -3.84 -4.23 0.54", "Ga 68 (4 O, was 5 O) 2.46 16.1 23.6 23.9 24.3 0.27", "Ga 39 (5 O, was 4 O) 2.69 -13.2 -14.5 -14.5 15.1 1.00", "O 150 (Ga3) 2.77 4.01 4.65 4.37 4.80 0.48", "Ga 14 (4 O) 2.96 -16.4 18.4 18.7 19.0 0.92", "O 72 (Ga2) 3.00 -5.69 -5.87 -5.46 -6.13 0.31", "O 116 (Ga3) 3.00 4.65 4.57 4.28 4.71 0.47", "O 90 (Ga3) 3.15 6.07 6.02 5.65 6.20 0.25", "O 113 (Ga3) 3.19 6.17 5.82 5.46 6.03 0.39", "O 110 (Ga3) 3.26 4.68 4.62 4.36 4.80 0.41", "O 91 (Ga3) 3.32 5.09 4.96 4.63 5.15 0.13", "O 156 (Ga3) 3.39 5.51 5.52 5.31 5.62 0.46", "Ga 21 (5 O) 3.51 21.6 21.5 21.8 22.2 0.73", "Ga 63 (4 O) 3.58 14.8 15.4 15.3 15.8 0.54", "O 139 (Ga3) 3.63 5.51 5.37 5.08 5.52 0.28", "Ga 29 (5 O) 3.73 -26.4 -25.7 -25.9 -26.6 0.51", "O 132 (Ga3) 3.74 3.24 2.74 2.61 2.84 0.43", "Ga 53 (4 O) 3.77 22.0 19.9 19.9 20.6 0.85", "O 136 (Ga3) 3.82 3.03 3.50 3.21 3.66 0.44", "Ga 66 (4 O) 3.94 31.2 27.9 27.8 28.9 0.55", "O 154 (Ga3) 3.95 -5.49 -4.39 -4.20 -4.50 0.93", "O 165 (Ga3) 3.95 5.18 5.35 4.99 5.52 0.45", "O 117 (Ga3, was Ga4) 3.97 2.94 5.32 5.04 5.46 0.34", "O 167 (Ga3) 3.99 5.66 5.52 5.11 5.75 0.21", "Ga 45 (5 O) 4.00 -26.2 -22.1 -22.4 -23.0 0.45"]}, "run_times": ["r²SCAN ground state, with core levels and field gradients, in VASP, 2 runs (180 to 181 atoms): 736 to 820 s each on 16 vCPUs (AMD EPYC).", "LAK ground state, with core levels and field gradients, in VASP (181 atoms): 636 s on 16 vCPUs (AMD EPYC).", "HSE06 ground state, with core levels and field gradients, in VASP (181 atoms): 2,593 s on 16 vCPUs (AMD EPYC)."]}